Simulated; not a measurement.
{"material": "R-3m LiPb(11-20) on Fm-3m Au(111)", "family": "joints between two conductors", "design": {"substrate": "Au", "film": "LiPb", "fit": 1}, "method": "One abrupt interface between two stoichiometric slabs in vacuum, at 0 K, with the film strained to the substrate. Each crystal was relaxed beforehand in r²SCAN+rVV10 in VASP. The learned potential PET-MAD ranked its faces and endings, and with D3 chose the arrangement, and but for a ferromagnet set the film's thinning and inner displacements and each slab's far face, which DFT holds as they are. r²SCAN+rVV10 in our DFT code (PAW, 480 eV, dipole correction) relaxed up to 6 Å on each side of the interface, and the same atoms of each slab alone, for up to three pairs of endings. The values are those of the pair with the highest work of separation less what its two cuts cost in the potential.", "check_against_measurements": {"summary": "The works were compared with published values for 30 pairs. The 6 pairs of solid elements, whose values rest on estimated surface energies, were 0.27 J/m² off (root mean square), but the 24 of a metal on a carbide, nitride or boride, mostly measured as liquid drops and then raised by 28% (the median by which the solid metals' calculated surface energies exceed their liquids' measured surface tensions), were 1.3 J/m² too high on average, and their differences hardly beat predicting none (1.15 against 1.26 J/m²). The work functions of 41 faces, nearly all of elements, were 0.31 eV off, and 0.11 eV too low on average. Works between other compounds, and the distance, are unchecked. About a fifth of the library was added after this comparison: most of its magnets, ordered alloys and semimetals, every crystal of over 24 atoms, and those with Pr, Nd or a noble gas.", "properties": {"work of separation": {"bar": "missed, with an error in a change of 1.18 J/m², against a bar of 0.45 and 1.44 for predicting no change", "least_change_taken_as_resolved": "1.45 J/m²"}, "contact potential": {"bar": "missed, with an error in a change of 0.41 eV, against a bar of 0.30 and 0.82 for predicting no change", "least_change_taken_as_resolved": "0.45 eV"}}}, "warnings": ["Nothing tests whether the two crystals would react, or whether this interface could be grown. Other faces, endings or oxygen contents can give very different values."], "substrate": {"formula": "Au", "space_group": "Fm-3m", "lattice_lengths_A": [4.112, 4.112, 4.112], "face": "(111)", "cells_in_the_ending": 1, "outer_planes_before_relaxing": "Au, Au at 2.4 Å", "bare_work_function_eV": 5.21}, "film": {"formula": "LiPb", "space_group": "R-3m", "lattice_lengths_A": [4.973, 4.973, 6.115], "face": "(11-20)", "cells_in_the_ending": 1, "outer_planes_before_relaxing": "LiPb, LiPb at 2.5 Å", "bare_work_function_eV": 3.83}, "fit": "5 cells of LiPb(11-20) on 12 of Au(111), with [1-10-4] along [10-1], in 87.8 Å² and 110 atoms; the film is strained by +0.9% and −0.8% in the plane and +0.1% along its normal", "values": {"work_of_separation_J_per_m2": 1.66, "shortest_distance_across_A": 2.57, "contact_potential_eV": -1.38}, "standard_errors": {}, "definitions": {"work_of_separation_J_per_m2": "The energy to part the interface into two relaxed slabs, with the film still strained.", "shortest_distance_across_A": "The shortest distance between an atom of the substrate and one of the film.", "contact_potential_eV": "The film's work function less the substrate's, on the bare faces that join."}, "search": ["the learned potential PET-MAD, with D3's dispersion, relaxed 32 placings, and has a work of separation of 1.69 J/m² for this one", "LiPb ends, before relaxing and in one cell of its face, in LiPb, LiPb at 2.5 Å"], "other_endings": [], "bonding": "shortest distance across 2.57 Å (Li–Au, the film's atom first); contacts within 1.17 times their covalent radii and 0.7 Å of both atoms' shortest: Li–Au 14.8 per nm² at 2.57–3.02 Å, Pb–Au 14.8 per nm² at 2.78–3.27 Å", "structure": {"cell_A": [[-8.722, 0.0, 0.0], [2.907, -10.071, 0.0], [0.0, 0.0, 35.84]], "symbols": "Au Au Au Au Au Au Au Au Au Au Au Au Au Au Au Au Au Au Au Au Au Au Au Au Au Au Au Au Au Au Au Au Au Au Au Au Au Au Au Au Au Au Au Au Au Au Au Au Au Au Au Au Au Au Au Au Au Au Au Au Li Pb Li Pb Li Pb Li Pb Li Pb Li Pb Li Pb Li Pb Li Pb Li Pb Li Pb Li Pb Li Pb Li Pb Li Pb Li Pb Li Pb Li Pb Li Pb Li Pb Li Pb Li Pb Li Pb Li Pb Li Pb", "substrate_atoms": 60, "positions_from_the_learned_potential_A": [[-4.36, -5.88, 6.94], [-4.36, -7.56, 9.37], [-2.91, -6.71, 11.74], [-4.35, -5.87, 14.16], [-4.38, -7.59, 16.54], [-5.81, -3.36, 6.94], [-5.81, -5.04, 9.37], [-4.36, -4.2, 11.74], [-5.79, -3.36, 14.11], [-5.76, -4.98, 16.59], [-7.27, -0.84, 6.94], [-7.27, -2.52, 9.37], [-5.81, -1.68, 11.74], [-7.27, -0.82, 14.11], [-7.26, -2.51, 16.45], [-1.45, -5.88, 6.94], [-1.45, -7.56, 9.37], [0.0, -6.71, 11.74], [-1.46, -5.86, 14.14], [-1.45, -7.54, 16.46], [-2.91, -3.36, 6.94], [-2.91, -5.04, 9.37], [-1.45, -4.2, 11.74], [-2.91, -3.36, 14.14], [-2.92, -5.08, 16.68], [-4.36, -0.84, 6.94], [-4.36, -2.52, 9.37], [-2.91, -1.68, 11.74], [-4.34, -0.82, 14.14], [-4.35, -2.41, 16.5], [-2.91, -8.4, 6.94], [-5.81, -0.0, 9.37], [-1.45, -9.23, 11.74], [-2.9, -8.39, 14.11], [-5.8, -0.02, 16.53], [1.46, -5.88, 6.94], [1.45, -7.56, 9.37], [-5.81, -6.71, 11.74], [1.47, -5.86, 14.11], [1.5, -7.48, 16.53], [0.0, -3.36, 6.94], [0.0, -5.04, 9.37], [-7.27, -4.2, 11.74], [-0.01, -3.36, 14.09], [0.02, -5.0, 16.53], [-1.45, -0.84, 6.94], [-1.45, -2.52, 9.37], [0.0, -1.68, 11.74], [-1.46, -0.83, 14.15], [-1.44, -2.6, 16.49], [0.0, -8.4, 6.94], [-2.91, -0.0, 9.37], [1.45, -9.23, 11.74], [0.02, -8.39, 14.14], [0.05, -9.98, 16.69], [-5.81, -8.4, 6.94], [0.0, -0.0, 9.37], [-4.36, -9.23, 11.74], [-5.82, -8.4, 14.13], [-0.02, -0.03, 16.6], [-7.2, -2.47, 28.9], [-4.3, -3.48, 28.89], [-5.75, -4.48, 26.37], [-5.76, -1.46, 26.46], [-7.2, -2.47, 23.93], [-4.3, -3.48, 23.93], [-5.77, -4.51, 21.47], [-5.73, -1.48, 21.49], [-7.21, -2.46, 19.01], [-4.27, -3.55, 19.08], [-4.29, -6.5, 28.9], [-1.39, -7.5, 28.89], [-2.85, -8.51, 26.37], [-2.85, -5.49, 26.46], [-4.3, -6.5, 23.93], [-1.39, -7.51, 23.93], [-2.87, -8.54, 21.55], [-2.82, -5.5, 21.46], [-4.29, -6.38, 18.81], [-1.39, -7.51, 19.24], [-4.29, -0.46, 28.9], [-1.39, -1.46, 28.89], [-2.85, -2.46, 26.37], [0.06, -9.52, 26.46], [-4.3, -0.46, 23.93], [-1.39, -1.47, 23.93], [-2.84, -2.48, 21.52], [0.05, -9.53, 21.47], [-4.39, -0.57, 18.75], [-1.45, -1.42, 19.06], [-1.39, -4.48, 28.9], [1.52, -5.49, 28.89], [0.06, -6.49, 26.37], [0.06, -3.47, 26.46], [-1.39, -4.49, 23.93], [1.52, -5.49, 23.93], [0.11, -6.48, 21.56], [0.05, -3.48, 21.48], [-1.35, -4.39, 18.74], [1.43, -5.62, 19.03], [1.52, -8.51, 28.9], [-4.3, -9.52, 28.89], [0.06, -0.45, 26.37], [-5.76, -7.5, 26.46], [1.52, -8.52, 23.93], [-4.3, -9.52, 23.93], [0.09, -0.45, 21.45], [-5.75, -7.52, 21.46], [1.5, -8.66, 18.81], [-4.24, -9.4, 19.02]], "relaxed_positions_A": [[-4.36, -5.88, 6.94], [-4.36, -7.56, 9.37], [-2.91, -6.71, 11.74], [-4.34, -5.9, 14.12], [-4.34, -7.63, 16.46], [-5.81, -3.36, 6.94], [-5.81, -5.04, 9.37], [-4.36, -4.2, 11.74], [-5.77, -3.38, 14.07], [-5.73, -5.04, 16.53], [-7.27, -0.84, 6.94], [-7.27, -2.52, 9.37], [-5.81, -1.68, 11.74], [-7.26, -0.84, 14.07], [-7.23, -2.55, 16.38], [-1.45, -5.88, 6.94], [-1.45, -7.56, 9.37], [0.0, -6.71, 11.74], [-1.45, -5.88, 14.1], [-1.42, -7.59, 16.42], [-2.91, -3.36, 6.94], [-2.91, -5.04, 9.37], [-1.45, -4.2, 11.74], [-2.89, -3.39, 14.1], [-2.88, -5.12, 16.6], [-4.36, -0.84, 6.94], [-4.36, -2.52, 9.37], [-2.91, -1.68, 11.74], [-4.33, -0.84, 14.1], [-4.31, -2.45, 16.46], [-2.91, -8.4, 6.94], [-5.81, -0.0, 9.37], [-1.45, -9.23, 11.74], [-2.89, -8.41, 14.07], [-5.78, -0.06, 16.48], [1.46, -5.88, 6.94], [1.45, -7.56, 9.37], [-5.81, -6.71, 11.74], [1.49, -5.88, 14.07], [1.52, -7.52, 16.44], [0.0, -3.36, 6.94], [0.0, -5.04, 9.37], [-7.27, -4.2, 11.74], [0.01, -3.38, 14.06], [0.05, -5.05, 16.48], [-1.45, -0.84, 6.94], [-1.45, -2.52, 9.37], [0.0, -1.68, 11.74], [-1.44, -0.85, 14.12], [-1.41, -2.63, 16.45], [0.0, -8.4, 6.94], [-2.91, -0.0, 9.37], [1.45, -9.23, 11.74], [0.03, -8.42, 14.09], [0.07, -10.03, 16.59], [-5.81, -8.4, 6.94], [0.0, -0.0, 9.37], [-4.36, -9.23, 11.74], [-5.8, -8.42, 14.08], [0.01, -0.06, 16.54], [-7.2, -2.48, 28.91], [-4.3, -3.49, 28.91], [-5.76, -4.49, 26.39], [-5.76, -1.47, 26.47], [-7.21, -2.48, 23.95], [-4.3, -3.49, 23.95], [-5.78, -4.51, 21.49], [-5.74, -1.48, 21.41], [-7.19, -2.47, 18.95], [-4.26, -3.56, 19.05], [-4.3, -6.51, 28.91], [-1.39, -7.52, 28.91], [-2.85, -8.52, 26.39], [-2.85, -5.5, 26.47], [-4.3, -6.51, 23.95], [-1.39, -7.52, 23.95], [-2.88, -8.54, 21.56], [-2.84, -5.5, 21.39], [-4.29, -6.42, 18.76], [-1.38, -7.52, 19.19], [-4.3, -0.47, 28.91], [-1.39, -1.47, 28.91], [-2.85, -2.47, 26.39], [0.06, -9.53, 26.47], [-4.3, -0.47, 23.95], [-1.39, -1.48, 23.95], [-2.84, -2.49, 21.52], [0.05, -9.54, 21.39], [-4.35, -0.56, 18.74], [-1.43, -1.44, 19.04], [-1.39, -4.49, 28.91], [1.52, -5.5, 28.91], [0.06, -6.5, 26.39], [0.06, -3.48, 26.47], [-1.39, -4.5, 23.95], [1.52, -5.5, 23.95], [0.09, -6.5, 21.56], [0.05, -3.48, 21.4], [-1.34, -4.43, 18.72], [1.46, -5.59, 19.03], [1.52, -8.52, 28.91], [-4.3, -9.53, 28.91], [0.06, -0.46, 26.39], [-5.76, -7.51, 26.47], [1.52, -8.53, 23.95], [-4.3, -9.53, 23.95], [0.08, -0.46, 21.48], [-5.75, -7.52, 21.36], [1.51, -8.65, 18.77], [-4.24, -9.45, 19.01]], "largest_force_eV_per_A": 0.014}, "run_times": ["structure search with the learned potential PET-MAD and D3 (110 atoms): 103 s on 16 vCPUs (AMD EPYC).", "r²SCAN+rVV10 relaxation of a slab in our DFT code, 3 runs (50 to 110 atoms): 24 to 160 s each on 16 vCPUs (AMD EPYC).", "r²SCAN+rVV10 single point of a slab in our DFT code, 3 runs (50 to 110 atoms): 80 to 209 s each on 16 vCPUs (AMD EPYC, Intel Xeon)."]}